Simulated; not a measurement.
{"molecule": "HfCl3(dmp)", "what": "The cross section and rate for the ionisation of trichloro(3-dimethylaminopropyl)hafnium by electrons, with its polarisability, in the gas", "formula": "C5H12Cl3HfN", "ligands": {"dmp": "3-dimethylaminopropyl"}, "about": "Each species is calculated as one molecule in vacuum, in its lowest form found. Molecules are chosen to fill series, and some have never been made.", "series": ["The ions of MCl3(dmp), in the gas", "The ions of HfCl3X, in the gas"], "method": {"structure": "The lowest form found of the neutral, a singlet, from starts that the learned potential OrbMol-v2 proposed. It was relaxed in ωB97X-D3(BJ), in PySCF.", "cross_section": "The binary-encounter-Bethe (BEB) model of Kim and Rudd (Phys. Rev. A 50, 3954), a formula with no fitted constant, on the binding and kinetic energies of Hartree–Fock orbitals from PySCF 2.15.1. Those are in def2-TZVP. The level with the largest share (99%) of the orbital that ωB97X-D3(BJ)'s ion lacks is moved to ωB97M-V's vertical ionisation energy, as is any that lies above that, and the others keep Hartree–Fock's energies, which are often too deep. The rates depend strongly on those levels, so they're rougher than the peak. It's the total over all the ions that a collision gives, but leaves out excitation followed by autoionisation. Orbitals of like energies are listed together. Atoms beyond Ne have that basis uncontracted, and SBKJC core potentials, after Huo and Kim (Chem. Phys. Lett. 319, 576). Ionisation from those cores is left out.", "on_G₀W₀'s_levels": "The same sum, on ωB97X-D3(BJ)'s orbitals in that basis, with their binding energies from PySCF's G₀W₀ (density-fitted, by analytic continuation), and with no level moved. Each estimates a band of the photoelectron spectrum, without spin–orbit coupling, though beyond about 20 eV a real band often breaks up into satellites. Levels that DFT puts deeper than 40 eV only keep DFT's energies, and are marked so. A level's make-up is Löwdin's, in the free atoms' orbitals.", "dipole_and_polarisability": "ωB97M-V without its VV10 term, in PySCF, with all electrons in x2c-TZVPPall and diffuse functions. The polarisability is the electronic part alone, from the dipole in small static fields."}, "checks_against_measurements": ["On 1 measured peak cross section of a transition metal's compound, BEB on Hartree–Fock's levels is off by 0.30 Å² (2.0%), but that is too few to judge. BEB on G₀W₀'s levels is off by 9.7%.", "The rates, and the cross sections away from the peak, aren't checked.", "On 23 measured first photoelectron bands of transition metals' compounds (mostly closed shells), G₀W₀ is off by a mean of 0.25 eV (2.6%) and at most 0.7 eV, which passes the limit of 5% that was set beforehand. Their deeper levels aren't checked.", "On 16 measured polarisabilities (of hydrides, halides, three metallocenes and OsO4), ωB97M-V is off by a mean of 0.31 Å³ (3.6%), which passes the limit of 6% that was set beforehand, as do its trends. It had no case like this one, so this counts as unchecked."], "vertical_ionisation_energy_eV": {"ωB97M-V": 9.29, "PBE0-D3(BJ)": 9.05, "r²SCAN-D4": 8.89, "B2GP-PLYP-D3(BJ)": 9.19}, "Hartree–Fock_orbitals_[binding_eV,kinetic_eV,electrons]": [[10.4, 32.9, 2, "moved to the ionisation energy"], [11.8, 25.7, 4], [12.2, 33.1, 2], [12.3, 24.4, 2], [12.8, 24.0, 4], [13.0, 22.2, 2], [13.3, 27.7, 4], [13.6, 26.7, 2], [13.8, 31.5, 2], [14.3, 25.8, 2], [14.5, 36.3, 2], [14.8, 32.2, 2], [15.2, 29.9, 2], [16.1, 27.9, 4], [17.0, 26.5, 2], [17.8, 32.6, 2], [18.8, 28.9, 2], [19.2, 27.0, 2], [21.7, 35.0, 2], [23.7, 37.3, 2], [25.8, 37.1, 2], [27.0, 36.5, 2], [28.5, 15.9, 4], [29.0, 27.6, 2], [29.1, 23.6, 2], [35.0, 45.9, 2], [46.0, 43.1, 6], [82.8, 33.2, 2], [306.4, 435.9, 10], [425.3, 602.0, 2]], "BEB_cross_section_Å²": {"10 eV": 0.108, "12 eV": 0.474, "15 eV": 3.01, "20 eV": 9.19, "30 eV": 18.1, "50 eV": 25.6, "70 eV": 27.2, "100 eV": 26.5, "200 eV": 21.0, "500 eV": 12.3, "1000 eV": 7.42}, "its_peak": {"eV": 74, "Å²": 27.3}, "BEB_rate_coefficient_for_Maxwellian_electrons_m³_per_s": {"kT = 2 eV": {"value": 4.7e-16, "with_the_methods'_highest_and_lowest_ionisation_energies": [4.7e-16, 5.2e-16]}, "kT = 3 eV": {"value": 4.4e-15, "with_the_methods'_highest_and_lowest_ionisation_energies": [4.4e-15, 4.6e-15]}, "kT = 5 eV": {"value": 3.2e-14, "with_the_methods'_highest_and_lowest_ionisation_energies": [3.2e-14, 3.3e-14]}, "kT = 10 eV": {"value": 1.8e-13, "with_the_methods'_highest_and_lowest_ionisation_energies": [1.8e-13, 1.8e-13]}}, "on_G₀W₀'s_levels": {"G₀W₀_levels_[binding_eV,kinetic_eV,electrons,make-up]": [[9.4, 33.7, 2, "61% C 2p"], [10.9, 28.3, 4, "78% Cl 3p"], [11.2, 31.6, 2, "57% Cl 3p, 21% N 2p"], [11.5, 24.5, 2, "86% Cl 3p"], [11.8, 24.2, 4, "77% Cl 3p"], [12.1, 22.5, 2, "80% Cl 3p"], [12.4, 27.7, 4, "50% Cl 3p, 23% C 2p"], [12.6, 26.9, 2, "62% Cl 3p"], [12.7, 31.9, 2, "48% C 2p, 29% Cl 3p"], [13.2, 26.2, 2, "60% Cl 3p"], [13.5, 36.7, 2, "52% C 2p, 20% H 1s"], [13.8, 32.3, 2, "51% C 2p, 27% H 1s"], [14.2, 30.5, 2, "57% C 2p, 37% H 1s"], [15.0, 28.5, 4, "61% C 2p, 32% H 1s"], [15.8, 27.0, 2, "61% C 2p, 29% H 1s"], [16.4, 33.7, 2, "49% C 2p, 22% N 2p"], [17.4, 28.3, 4, "52% C 2p, 21% H 1s"], [19.4, 35.8, 2, "32% H 1s, 28% C 2p"], [20.9, 38.1, 2, "30% C 2s, 30% H 1s"], [22.6, 38.2, 2, "47% C 2s, 26% H 1s"], [23.8, 16.0, 4, "89% Cl 3s"], [23.9, 37.5, 2, "46% C 2s, 29% H 1s"], [24.5, 23.3, 2, "55% Cl 3s, 21% C 2s"], [24.8, 28.9, 2, "35% C 2s, 33% Cl 3s"], [29.8, 46.6, 2, "42% N 2s, 26% C 2s"], [41.8, 43.1, 6, "97% Hf 5p", "DFT's"], [74.1, 33.7, 2, "98% Hf 5s", "DFT's"], [280.4, 435.5, 10, "99% C 1s", "DFT's"], [394.1, 601.4, 2, "100% N 1s", "DFT's"]], "BEB_cross_section_Å²": {"10 eV": 0.0794, "12 eV": 0.799, "15 eV": 4.63, "20 eV": 11.9, "30 eV": 22.0, "50 eV": 29.8, "70 eV": 31.3, "100 eV": 30.1, "200 eV": 23.5, "500 eV": 13.6, "1000 eV": 8.2}, "its_peak": {"eV": 71, "Å²": 31.3}, "BEB_rate_coefficient_for_Maxwellian_electrons_m³_per_s": {"kT = 2 eV": 6.7e-16, "kT = 3 eV": 6e-15, "kT = 5 eV": 4.2e-14, "kT = 10 eV": 2.2e-13}, "agreement": "Its first level, at 9.45 eV, is 2% above ωB97M-V's vertical ionisation energy. Its peak is 15% above that on Hartree–Fock's levels, and its rate at kT = 3 eV is 39% above theirs."}, "in_ωB97M-V": {"dipole_moment_D": 6.26, "mean_polarisability_Å³": 22.0}, "atoms_in_ωB97X-D3(BJ)_Å": "Hf 0.000 0.000 0.000; Cl 2.253 0.547 0.427; Cl -0.914 2.080 -0.634; Cl -0.549 -0.915 2.124; C 0.555 -1.127 -1.834; C -0.617 -1.676 -2.660; C -1.924 -1.023 -2.216; N -2.031 -1.057 -0.733; C -2.078 -2.460 -0.266; C -3.261 -0.371 -0.293; H 1.052 -0.294 -2.376; H 1.352 -1.873 -1.680; H -0.492 -1.502 -3.742; H -0.694 -2.768 -2.544; H -1.941 0.037 -2.515; H -2.812 -1.511 -2.660; H -1.099 -2.942 -0.383; H -2.342 -2.481 0.797; H -2.829 -3.026 -0.844; H -3.286 0.644 -0.707; H -4.154 -0.925 -0.632; H -3.271 -0.309 0.804", "run_times": ["ωB97X-D3(BJ) relaxations of a neutral species, with its vibrations, and its single points in four functionals and with spin–orbit coupling, and its ions at that structure, its Hartree–Fock orbitals and its dipole in small fields, in PySCF (22 atoms): 1,535 s on 16 vCPUs (AMD EPYC).", "ωB97X-D3(BJ) single points of a neutral and its cation, with the neutral's Hartree–Fock orbitals and G0W0 levels, in PySCF (22 atoms): 442 s on 16 vCPUs (AMD EPYC)."]}